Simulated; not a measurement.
{"formula": "CsAgBiBr6", "space_group": "C2", "property": "magnetic ground state among collinear orders", "method": {"name": "r²SCAN+rVV10", "program": "dft", "known_error": "On insulators without a U in our tests, it told rightly whether a magnet has a net moment or is an antiferromagnet in 124 of 135, missed measured ordered moments by 0.4 μB on average, and gave an order to 9 of 22 that really have none. Its competing phases and elements may have used any of our builds. Put on one zero, their energies agreed within 0.13 meV per atom in nine of ten, but about one magnetic run in fifty ended in another state."}, "notes": ["The moments are spins alone, and a site's is that within a sphere whose radius is about 0.4 of its atom's shortest bond.", "A label such as Br1 counts that element's sites, in the structure's order.", "The values with spin–orbit coupling rest on a further run, with no atom moved and the spins started along c. All the others leave it out.", "Without a U, the gap in r²SCAN+rVV10 of a compound with moments on an open d shell can be several times too narrow."], "caution": "Some of these results are doubtful; see the notes after them.", "values": {"magnetic_order": "antiferromagnetic", "kind_of_order_is_decided_in_this_method": true, "net_moment_μB_per_formula_unit": 0.0, "site_moments_μB": {"Ag": [0.32, -0.32], "Br1": [0.12, -0.12], "Br3": [0.11, -0.11]}, "with_spin_orbit": {"sizes_of_spin_moments_μB": {"Ag": 0.32}}, "without_it_on_the_same_k_points": {"sizes_of_spin_moments_μB": {"Ag": 0.32}}, "list_of_orders": [{"order": "the ground state's order (spins opposed in all of the Ag–Ag pairs at 7.11 Å and all at 7.84 Å)", "energy_meV_per_magnetic_atom": -2.0}, {"order": "spins opposed in half of the Ag–Ag pairs at 7.11 Å and all at 7.84 Å", "energy_meV_per_magnetic_atom": -1.5}, {"order": "spins opposed in all of the Ag–Ag pairs at 7.11 Å and none at 7.84 Å", "energy_meV_per_magnetic_atom": -1.4}, {"order": "spins opposed in half of the Ag–Ag pairs at 7.11 Å and none at 7.84 Å", "energy_meV_per_magnetic_atom": -1.4}, {"order": "parallel spins", "energy_meV_per_magnetic_atom": 0}]}, "structure": {"cell": {"a": 7.554, "b": 12.047, "c": 7.843, "beta": 94.76}, "sites": [["Cs", "2a", 0, 0, 0], ["Ag", "2b", 0, 0.3124, 0.5], ["Bi", "2b", 0, 0.657, 0.5], ["Br", "4c", 0.1185, 0.465, 0.7141], ["Br", "4c", 0.1866, 0.793, 0.7373], ["Br", "4c", 0.1828, 0.1625, 0.682]], "relaxed_in": "r²SCAN+rVV10", "starting_structure": "a calculated one from the Alexandria database"}, "ground_state": {"method": "r²SCAN+rVV10", "program": "dft", "energy_above_hull_meV_per_atom": 82}, "notes_on_the_results": {"notes": ["By their coarse meshes of k-points, the list's energies can be several meV off.", "Spins are opposed in all of the Ag–Ag pairs at 7.11 Å and in none at 7.55 Å. With its spins parallel, the net moment is 1.00 μB per formula unit, which counts the spin outside the spheres too.", "This is the lowest state found from seven collinear starts. The list's distances and energies, per Ag, are from rougher runs with fewer k-points, on the structure relaxed from parallel spins. With the full k-points, and relaxed only where that promised a gain, this state lies 2.0 meV per Ag below parallel spins. Relaxing this order promised next to no gain, so its structure is the one to which the parallel start relaxed. The list leaves out further states, from −0.8 up."]}}